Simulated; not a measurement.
{"formula": "SnO2", "space_group": "P4_2/mnm", "property": "the elastic constants, and the bulk, shear and Young's moduli, in a hybrid", "method": {"name": "small strains in a hybrid, starting from the crystal as relaxed in PBE0", "program": "dft", "run_in": "PBE0", "as_run": ["The DFT code strained the relaxed crystal in PBE0. Its stresses are corrected for a coarse k-mesh by runs of r²SCAN."], "in_general": "The crystal is strained slightly along each independent direction, in the hybrid that relaxed it and its own magnetic order. Each cell's atoms are relaxed on a coarse k-mesh, and r²SCAN's change of stress on a fine one corrects for that, except in a magnetic or correlated insulator, or where a strain nearly closes r²SCAN's gap. The moduli are Hill's means at 0 K. The DFT code relaxes the crystal and each strained cell's atoms, and gives the stresses. Our own scripts combine them and fit the constants."}, "notes": ["The DFT code strained the relaxed crystal in PBE0. Its stresses are corrected for a coarse k-mesh by runs of r²SCAN."], "structure": {"cell": {"a": 4.753, "c": 3.189}, "sites": [["Sn", "2a", 0, 0, 0], ["O", "4f", 0.3061, 0.3061, 0]], "relaxed_in": "PBE0", "starting_structure": "a measured one from the Crystallography Open Database"}, "values": {"bulk_modulus_in_GPa": 212, "shear_modulus_in_GPa": 101, "Young's_modulus_in_GPa": 262}, "notes_on_the_results": {"notes": ["Elastic constants in GPa (atoms relaxed under strains of about 1%, x along a and y in the plane of a and b): C₁₁ = 260, C₁₂ = 176, C₁₃ = 157, C₃₃ = 456, C₄₄ = 102, C₆₆ = 207.", "A polycrystal, by Hill's mean: bulk modulus 212 GPa, shear modulus 101 GPa, Young's modulus 262 GPa, Poisson's ratio 0.29.", "Held at the hybrid's lattice and not its own, and with its atoms relaxed, r²SCAN gives a bulk modulus of 214 GPa and a shear modulus of 99.0 GPa."]}, "run_times": {"this_calculation": ["r²SCAN relaxation in a fixed cell for the elastic constants, 5 runs (6 atoms, 250 k-points): from 12 s (3 steps) to 30 s (4 steps) on 4 vCPUs, summing to 92 s.", "PBE0 relaxation in a fixed cell for the elastic constants, 4 runs (6 atoms, 64 k-points): from 14 s (2 steps) to 53 s (3 steps) on 16 vCPUs (AMD EPYC), summing to 2.4 min.", "r²SCAN single point for the elastic constants, 8 runs (6 atoms): from 2 s (64 k-points) to 8 s (250 k-points) on 4 vCPUs, summing to 39 s.", "Together these used 47 vCPU-minutes."]}}